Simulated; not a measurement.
{"formula": "Y3Ag4Ge4", "space_group": "Immm", "property": "phonon-limited electrical resistivity", "method": {"name": "Harmonic phonons and their coupling to the electrons by linear response in r²SCAN, without spin–orbit coupling, and then the Boltzmann equation, whose result our own script scales to the converged plasma energy", "program": "dft", "known_error": "In our tests it gave 0.35 to 1.6 times the measured resistivities of 37 compounds, and typically 0.85 times."}, "notes": ["The mesh of phonons stands for a supercell 17 Å wide. The electrons' smearing of 0.4 eV, with which the phonons were calculated, can hide a weak charge-density wave. For the sums over the Fermi surface, the phonons and their coupling were interpolated onto a much denser mesh.", "The resistivity that is given without an axis is the inverse of the conductivity's mean over directions, the mean free path is a mean too, and the plasma energy a root mean square.", "In our tests on 20 superconductors, λ in r²SCAN was typically 1.5 times the value inferred from experiment."], "structure": {"cell": {"a": 4.318, "b": 7.103, "c": 14.427}, "sites": [["Y", "2a", 0, 0, 0], ["Y", "4j", 0.5, 0, 0.3735], ["Ag", "8l", 0, 0.3031, 0.3304], ["Ge", "4h", 0, 0.1827, 0.5], ["Ge", "4i", 0, 0, 0.2167]], "relaxed_in": "r²SCAN", "starting_structure": "a calculated one from the Materials Cloud three-dimensional crystals database, as copied in the data set Massive Atomic Diversity"}, "values": {"resistivity_300K_microohm_cm": 33, "resistivity_by_axis_300K_microohm_cm": {"a": 21, "b": 37, "c": 64}, "resistivity_rise_300K_percent_per_K": 0.35, "resistivity_77K_microohm_cm": 6.3, "resistivity_of_8nm_wire_along_best_of_three_axes_300K_microohm_cm": 40, "current_weighted_mean_free_path_300K_nm": 11, "drude_lifetime_300K_fs": 16, "electronic_thermal_conductivity_by_wiedemann_franz_300K_W_per_m_K": 22, "plasma_energy_eV": 3.0, "plasma_energy_by_axis_eV": {"a": 3.8, "b": 2.8, "c": 2.2}, "root_mean_square_fermi_speed_1e6_m_per_s": 0.58, "states_of_both_spins_at_fermi_level_per_eV_per_atom": 0.2, "electron_phonon_coupling_lambda": 0.24, "transport_electron_phonon_coupling": 0.24, "phonon_energy_below_which_half_of_the_transport_coupling_lies_meV": 13, "phonon_energy_below_which_half_of_the_resistivity_at_77K_lies_meV": 11}, "ground_state": {"method": "r²SCAN", "program": "dft", "energy_above_hull_meV_per_atom": 14, "magnetic_order": "none"}, "notes_on_the_results": {"notes": ["In μΩ cm, the resistivity is 1207 times the transport coupling, λ_tr, over the square of the plasma energy in eV, times 0.97 for how fully 300 K excites the phonons, and times 1.03 for the rest: the current favours the states that scatter least, and the bands change within kT of the Fermi level. The rise with temperature and the value at 77 K are by Ziman's formula, which at 77 K lay 10 to 80% above the full Boltzmann equation in our tests.", "The wire is a square one along a, the best of three directions at right angles, whose walls scatter every electron diffusely. Wires in other directions may differ: in our two tests on cubic metals, they gave up to 7% more in NiAl, and about twice as much in ReO₃.", "The mean free path isn't scaled to the converged plasma energy, and its convergence with the mesh for the Fermi surface wasn't checked. With an eighth of the points on the mesh for the Fermi surface, the resistivity comes out within 1%, and the wire's differs by under 1%. The full mesh's density of states is within 3% of the converged one. There were 3 runs, in which the phonons' mesh, the k-points and the Fermi surface's mesh stood for supercells of the following widths. At 13, 39 and 104 Å, the softest phonons depended much on their interpolation, and λ was 0.25. At 14, 29 and 115 Å, some phonons came out imaginary between the calculated wavevectors, and λ was 0.23. The run at 17, 33 and 100 Å gave this result. Since another run had very soft or imaginary phonons, the crystal may be nearly unstable, and the result is rougher than usual. At q = (0, 0.5, 0.5) and q = (0.5, 0, 0.5) in the reciprocal axes of the cell that is given, where a distortion would double the primitive cell, the phonons are merely interpolated, so an instability there could be missed."]}, "run_times": {"this_property": ["r²SCAN single point, 2 runs (11 atoms): 7 s (48 k-points) and 19 s (432 k-points) on 4 vCPUs (AMD EPYC).", "r²SCAN relaxation (11 atoms, 200 k-points, 3 steps): 9 s on 16 vCPUs (AMD EPYC).", "r²SCAN DFPT electron–phonon coupling with its ground state, Boltzmann resistivity and Eliashberg equations, 3 runs (11 atoms): from 37 min (243 k-points, 9-point q-mesh, 4,608-point fine k- and q-mesh) to 56 min (128 k-points, 16-point q-mesh, 3,456-point fine k- and q-mesh) on 60 vCPUs (Intel Xeon), summing to 2.2 h.", "Together these used 133 vCPU-hours."]}}